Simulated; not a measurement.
{"formula": "Mg3CdTe4", "space_group": "P-43m", "property": "phonon-limited carrier mobility", "of": {"carriers": "electrons"}, "method": {"name": "Iterated Boltzmann equation with all phonons and electron–phonon matrix elements in PBEsol at the structure given, dipoles and quadrupoles included, on bands that our own script fitted to HSE06's, with spin–orbit coupling in the bands but not in the permittivities", "program": "ABINIT 10.8.3, and our DFT code for HSE06's bands", "known_error": "It leaves out defects, dopants and two-phonon scattering, and in our tests on ten mobilities it gave 0.7 to 3.2 times the measured value, and typically 1.7 times."}, "notes": ["The mobility is the ordered model's. Order can split the bands' edges, and scattering by disorder is left out, so the disordered alloy's may be several times lower.", "The remaining notes are on the crystal's structure and ground state.", "The gap in r²SCAN+rVV10 is typically 20 to 30% too narrow, by our tests.", "With spin–orbit coupling a gap in r²SCAN+rVV10 is usually too narrow, so it needn't be nearer the real one than the gap without."], "values": {"drift_mobility_300K_cm2_per_V_s": 420, "weighted_mobility_300K_cm2_per_V_s": 32, "diffusion_coefficient_300K_cm2_per_s": 11, "momentum_relaxation_time_300K_fs": 45, "acoustic_branches_share_of_resistance_to_nearest_5_percent": 5, "conductivity_mass_300K_in_electron_masses": 0.19, "density_of_states_mass_of_all_valleys_300K_in_electron_masses": 0.18, "effective_density_of_states_300K_1e19_per_cm3": 0.19, "modelled_seebeck_coefficient_at_1e18_per_cm3_300K_microvolt_per_K": -250, "modelled_highest_power_factor_300K_microwatt_per_cm_K2": 4.8, "electronic_permittivity": 5.4, "static_permittivity": 7.9, "highest_phonon_energy_meV": 35}, "structure": {"cell": {"a": 6.458}, "sites": [["Mg", "3c", 0, 0.5, 0.5], ["Cd", "1a", 0, 0, 0], ["Te", "4e", 0.253, 0.253, 0.253]], "relaxed_in": "r²SCAN+rVV10", "starting_structure": "an ordered model of a disordered alloy, made by putting other elements into a structure from the Materials Project or the Crystallography Open Database and relaxing it with the learned potential PET-OMat"}, "ground_state": {"method": "r²SCAN+rVV10", "program": "our DFT code", "energy_above_hull_meV_per_atom": 2, "magnetic_order": "none"}, "notes_on_the_results": {"notes": ["The electrons lie in one valley at Γ. The band's next minimum is 0.29 eV further from the gap, in one valley at R.", "The permittivities are PBEsol's, with its gap widened by 0.94 eV, as much as HSE06 widens it between PBEsol's edges. 1/ε∞ − 1/ε₀, together with the polar phonons' energy, sets how strongly those of long wavelength scatter. At shorter wavelengths the scattering keeps more of PBEsol's own screening.", "The Seebeck coefficient and the power factor are from a model with these carriers alone, in which the conductivity is a power of the energy, fitted to the Boltzmann equation's solution. The power factor is the highest within the doping that the model covers, at about 3 × 10¹⁸ per cm³. The model leaves out scattering by dopants, screening by their carriers, and phonon drag. In our tests on 19 samples of seven crystals, within the doping that it covers, the model gave 0.3 to 1.4 times the measured Seebeck coefficients, and typically 0.8 times. It gave 1.2 to 6 times four measured power factors.", "With PBEsol's own bands (conductivity mass 0.16 mₑ) and electronic permittivity (6.3), the mobility would be about 1.6 times as high. With a third as many wavevectors for the carriers, the mobility is 6% higher."]}, "run_times": {"this_property": ["ABINIT, PBEsol search for band valleys with its ground state (8 atoms, bands with spin–orbit coupling): 24 min on 32 vCPUs (AMD EPYC).", "ABINIT, PBEsol DFPT electron–phonon coupling with its ground state and iterative Boltzmann mobilities (8 atoms, 3×3×3 q-mesh, k-meshes up to 66×66×66 near the band edge, bands with spin–orbit coupling): 1.7 h on 60 vCPUs (AMD EPYC)."]}}